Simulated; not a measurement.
{"fragment": "CCHNC", "formula": "C3HN", "face": "Ni(111)", "about": "Part of a network of reactions for the thermal atomic layer deposition of Ni on itself. The slab was cut from the crystal at rev-vdW-DF2's lattice (a = 3.497 Å), and is 6.1 Å thick, with its lowest 50% of atoms held. It's a magnet in rev-vdW-DF2, with up to 0.7 μB on an atom, and the learned potentials that proposed its structures take no spin. In rev-vdW-DF2's tests of this slab with Cl, CO and an adatom, a finer k-mesh than the energies' moved an energy of adsorption by up to 0.01 eV (0.8%), a wider cell (where the site was the same) by 0.007 eV (0.4%), and more held layers by 0.01 eV (0.6%), where the percentages are of those energies' mean size. r²SCAN+rVV10 makes the clean slab a stronger magnet than rev-vdW-DF2 does (0.81 μB an atom against 0.65), and can stand apart on it: counted from CH₄ and H₂, it puts a C atom 0.48 eV higher, against at most 0.13 on the pure metals without spin.", "method": "Plane-wave PAW DFT. rev-vdW-DF2 made the structures and vibrations, from starts that learned potentials proposed, and r²SCAN+rVV10, optB88-vdW and RPBE are single points on those structures. optB88-vdW is close kin to rev-vdW-DF2, so their agreement shows little, and RPBE has no dispersion, so it binds large fragments too weakly. A star marks what is adsorbed. Each fragment is alone in its cell on a clean face, where a film that grows is crowded and rough. Energies are electronic, with no zero-point energy unless they say so. The slab is Ni64, with its lowest 32 atoms held, in a cell of 0.85 nm² by 22.5 Å, with a dipole correction. Its k-mesh is 2×2 shifted for structures and 3×3 shifted for energies, which are extrapolated from a Gaussian smearing of 0.2 eV. Each energy had a search for lower electronic states. rev-vdW-DF2's also tested for a magnet, and the other methods have spin only where it found one. Free molecules and solids were relaxed in rev-vdW-DF2 too, in cells and meshes of their own, and each method has one cutoff for them and the slab. Atoms count as bonded within 1.22 times the sum of their covalent radii plus 0.1 Å, and hollows of different stacking aren't told apart. Wavenumbers are with the slab held still, so by the reduced mass the stretch of a bond to one of its atoms is too low, by up to about half where that atom is much the lighter.", "search": "The learned potential PET-MAD relaxed 112 starts, which were made by docking it at random sites. It then tried 64 changes to the lowest. Another learned potential relaxed 144 more starts. DFT relaxed 5 of the proposed structures.", "known_errors": ["Against 9 binding energies of H, O and small molecules on Ru, Rh and Ir, derived from measurements, the mean absolute error was 0.33 eV (29% of the mean size) in rev-vdW-DF2, 0.49 (43%) in r²SCAN+rVV10, 0.33 (29%) in optB88-vdW and 0.29 (25%) in RPBE. In rev-vdW-DF2, all of them were too strong. RPBE's error is mostly that of NH₃ and two alkanes, which it binds too weakly or not at all. In rev-vdW-DF2, 7 differences between them of over 0.2 eV (0.61 on average) were 25% off, and 100% had the right sign. So rev-vdW-DF2 missed our pass mark (0.2 eV and 25%, with differences under 50% off and 85% right in sign). Trends between faces are barely tested. No measured case had a halogen, a precursor or a large ligand, or was on Mo or a compound.", "A random 75 early fragments were searched again, about three times as hard and from another seed. In rev-vdW-DF2 that found a state over 0.1 eV lower (3% of a mean formation energy) in 6 of them, by at most 0.8 eV. The larger ones among them had had about 50 to 65 starts on PET-MAD, where later ones have 112."], "first_starts_that_became_something_else_on_PET-MAD": {"CHCNC*": 4}, "formation_energy_eV": {"reaction": "3 CH4(g) + NH3(g) → CCHNC* + 7 H2(g)", "rev-vdW-DF2": 4.68, "r²SCAN+rVV10": 5.45, "optB88-vdW": 4.69, "RPBE": 5.96, "range": "1.28 eV, 25% of their mean size (0.77 eV without RPBE)", "signs": "agree"}, "in_rev-vdW-DF2": {"bonded": "C to 3 Ni (×2)", "bonds_to_the_slab_Å": {"C1–Ni(s)": [1.88, 1.88, 1.9], "C5–Ni(s)": [1.89, 1.89, 1.95]}, "own_bonds_Å": {"C1–C2": 1.41, "C2–H3": 1.09, "C2–N4": 1.35, "N4–C5": 1.29}, "bader_charge_e": -0.8, "bader_charges_e": {"C1": -0.45, "C2": 0.49, "H3": 0.08, "N4": -1.15, "C5": 0.23}, "work_function_eV": {"clean": 5.33, "with_it": 5.24}, "d_band_centre_of_the_bonded_atoms_when_clean_eV": -1.46, "moment_of_the_cell_μB": {"clean": 41.45, "with_it": 39.28}, "largest_move_of_a_slab_atom_Å": 0.14, "wavenumbers_cm-1": "143 231 273 390 393 406 467 488 674 797 1117 1164 1238 1377 3084", "poses_and_their_eV_above_it_on_the_structures_mesh": [["C to 3 Ni (×2)", 0.0], ["C to 3 Ni (×2)", 0.06], ["C to 3 Ni (×2)", 0.1], ["C to 3 Ni (×2)", 0.41], ["C to 3 Ni (×2); C to 1 Ni; N to 1 Ni", 0.52]], "structure_Å": "C1 0.00 0.00 1.27; C2 0.59 0.34 2.51; H3 0.16 0.09 3.48; N4 1.75 1.03 2.46; C5 2.26 1.31 1.30; Ni(s) -0.10 -1.49 0.13; Ni(s) -1.34 0.66 0.13; Ni(s) 1.11 0.65 -0.13; Ni(s) 2.37 2.79 0.12; Ni(s) 3.60 0.67 0.13"}, "run_times": ["a search for a fragment's poses with the learned potential PET-MAD (69 atoms): 655 s on 16 vCPUs (Intel Xeon).", "relaxations with a learned potential, and not DFT (69 atoms): 18 s on one shared H100.", "rev-vdW-DF2 relaxation of a slab, 6 runs (64 to 69 atoms): 78 to 1,278 s each on 16 vCPUs (AMD EPYC, Intel Xeon).", "rev-vdW-DF2 single point on a slab, with a search for lower electronic states, 3 runs (64 to 69 atoms): 135 to 168 s each on 16 vCPUs (AMD EPYC, Intel Xeon).", "r²SCAN+rVV10 single point on a slab, with a search for lower electronic states, 2 runs (64 to 69 atoms): 550 to 1,331 s each on 16 vCPUs (Intel Xeon).", "optB88-vdW single point on a slab, with a search for lower electronic states, 2 runs (64 to 69 atoms): 158 to 224 s each on 16 vCPUs (AMD EPYC).", "RPBE single point on a slab, with a search for lower electronic states, 2 runs (64 to 69 atoms): 266 to 316 s each on 16 vCPUs (Intel Xeon).", "rev-vdW-DF2 force constants of an adsorbate by finite differences in the DFT code (69 atoms): 1,767 s on 16 vCPUs (Intel Xeon)."]}